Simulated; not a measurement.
{"series": "Single impacts of Ar on GaN(0001), with three Cl for every four top Ga atoms, along the normal, aimed at point 2 of an evenly scattered sequence", "what_changes": "the impact's energy", "about": "These values are gathered from the members' own records, and the series may have further members that aren't given here. A pair of members is compared in the methods that have both. The methods disagree on it if two put it in opposite orders, each by more than any stated margin, and it's otherwise too close to tell if one is within that margin. Signs are counted likewise. A percentage is null where the mean size is within the margin. Agreement between methods doesn't show that they're right.", "quantities": [{"quantity": "the projectile's greatest depth beneath the host's highest atom, in Å", "methods_and_checks": ["Each value is from one trajectory of a neutral atom into a slab at rest, by Born–Oppenheimer dynamics in VASP in the functional that is named. It hasn't been checked against measurements."], "members": [{"member": "25 eV", "note": "Its own record lists a doubt.", "r²SCAN": -1.38}, {"member": "50 eV", "note": "Its own record lists a doubt.", "r²SCAN": -1.15}]}, {"quantity": "the greatest kinetic energy of any of the slab's atoms, in eV", "methods_and_checks": ["Each value is from one trajectory of a neutral atom into a slab at rest, by Born–Oppenheimer dynamics in VASP in the functional that is named. It hasn't been checked against measurements."], "members": [{"member": "25 eV", "note": "Its own record lists a doubt.", "r²SCAN": 6.19}, {"member": "50 eV", "note": "Its own record lists a doubt.", "r²SCAN": 26.79}]}, {"quantity": "the potential energy at the step with the greatest force on the projectile, in eV", "methods_and_checks": ["Single points in VASP on structures from one r²SCAN trajectory for each member, counted from the slab at rest and the projectile far away. All the methods share those structures, and what an impact leaves is partly chance, so their agreement doesn't make a jump between members a trend. No such energy has been checked against a measurement."], "members": [{"member": "25 eV", "note": "Its own record lists a doubt.", "r²SCAN": 10.88, "r²SCAN+rVV10": 10.64, "PBEsol": 10.12, "RPBE": 12.03}, {"member": "50 eV", "note": "Its own record lists a doubt.", "r²SCAN": 25.14, "r²SCAN+rVV10": 24.9, "PBEsol": 24.09, "RPBE": 26.21}], "agreement": {"margin": 0.2, "all methods": {"on_each_member's_sign": {"agree": 2, "disagree": 0}, "on_each_pair's_order": {"agree": 1, "disagree": 0}}, "r²SCAN+rVV10 against r²SCAN": {"on_each_member's_sign": {"agree": 2, "disagree": 0}, "on_each_pair's_order": {"agree": 1, "disagree": 0}, "mean_difference": -0.24, "mean_absolute_difference_as_percent_of_the_mean_size": 1.3, "mean_absolute_difference_in_changes_between_members_as_percent_of_their_mean_size": 0.0}, "PBEsol against r²SCAN": {"on_each_member's_sign": {"agree": 2, "disagree": 0}, "on_each_pair's_order": {"agree": 1, "disagree": 0}, "mean_difference": -0.905, "mean_absolute_difference_as_percent_of_the_mean_size": 5.0, "mean_absolute_difference_in_changes_between_members_as_percent_of_their_mean_size": 2.0}, "RPBE against r²SCAN": {"on_each_member's_sign": {"agree": 2, "disagree": 0}, "on_each_pair's_order": {"agree": 1, "disagree": 0}, "mean_difference": 1.11, "mean_absolute_difference_as_percent_of_the_mean_size": 6.2, "mean_absolute_difference_in_changes_between_members_as_percent_of_their_mean_size": 0.6}}}]}